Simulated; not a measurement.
{"formula": "WO2Cl2", "space_group": "Pmc2_1", "property": "point defect", "of": {"defect": "interstitial W"}, "method": {"name": "r²SCAN+rVV10 supercell at one k-point, searched from several starting structures in PBEsol, relaxed in VASP, given its energies by single points in our DFT code, corrected for its size, and set against HSE06's band edges", "program": "VASP 6.6.1 for the supercells' structures, with our DFT code for their energies, our DFT code for the band edges and the permittivity, our DFT code for the search for higher spins, and pydefect 0.10.1 for the correction", "known_error": "This sort of defect wasn't checked systematically, but donors' levels deeper than 0.1 eV were 0.4 eV from measured ones on average, and anion vacancies' 0.6 eV; formation energies were 0.5 eV off for Schottky and Frenkel pairs, nearly all in halides, and a like calculation of neutral oxygen vacancies was 0.8 eV off. All those tests but the oxygen vacancies' had VASP's energies for the supercells, and not our DFT code's. For those energies the cells weren't relaxed again in our DFT code, which would usually change the energies only slightly. A capture's relaxation and emission peak are more sensitive to that."}, "notes": ["Charges from +6 to +2 were calculated, in a supercell of 50 atoms whose images lie 10.9 Å apart. There, at one mean-value k-point, away from Γ, VASP relaxed 17 defect structures with PBEsol, and then, with r²SCAN+rVV10, the best at each charge that the defect held. A relaxation stops, often at its first step in the second functional, once it is predicted to gain under 4 meV more in the first or 8 meV in the second, and that gain is counted. One that runs out of steps may have up to 50 meV left. The size correction (after Kumagai and Oba) uses a static permittivity of 3.9 to 8.9 by axis.", "Where W has a partly filled d or f shell, its levels are less sure, since r²SCAN misplaces such a shell.", "The remaining notes are on the crystal's structure and ground state.", "The gap in r²SCAN+rVV10 is typically 20 to 30% too narrow, by our tests."], "caution": "Some of these results are doubtful; see the notes after them.", "structure": {"cell": {"a": 7.978, "b": 3.865, "c": 7.623}, "sites": [["W", "2a", 0, 0.0554, 0], ["O", "2a", 0, 0.0071, 0.2308], ["O", "2a", 0, 0.4925, 0.483], ["Cl", "4c", 0.2838, 0.0165, 0.4664]], "relaxed_in": "r²SCAN+rVV10", "starting_structure": "a calculated one from the Materials Project"}, "values": {"host_band_gap_eV": 3.2, "stable_charges": null, "transition_levels": [{"charges": "+5/+4", "above_valence_band_eV": null, "below_conduction_band_eV": null}, {"charges": "+4/+3", "above_valence_band_eV": 1.48, "below_conduction_band_eV": 1.72}, {"charges": "+3/+2", "above_valence_band_eV": null, "below_conduction_band_eV": null}], "formation_energy_with_fermi_level_at_valence_band_top_eV": {"+6": -6.96, "+5": null, "+4": -5.99, "+3": -4.52, "+2": null}, "formation_energy_with_fermi_level_in_mid_gap_eV": null, "growth_for_these_energies": {"chemical_potentials_from_elements_at_0_K_eV": {"W": -1.72}, "in_equilibrium_with": ["solid WOCl₄ from the Materials Project", "solid W₁₇O₄₇ from the Materials Project"]}, "unpaired_electrons": {"+5": 1, "+4": 2, "+3": 1}, "capture_of_a_carrier": {"charge_before": 4, "captures": "electron", "zero_phonon_line_eV": 1.72, "relaxation_energy_eV": 0.01, "mean_phonon_energy_meV": null, "huang_rhys_factor": null, "classical_barrier_to_nonradiative_capture_eV": null, "emission_peak_if_radiative_eV": 1.71, "emission_width_at_300_K_eV": 0.05}}, "ground_state": {"method": "r²SCAN+rVV10", "program": "our DFT code", "energy_above_hull_meV_per_atom": 17, "magnetic_order": "none"}, "notes_on_the_results": {"notes": ["Aligned by the mean electrostatic potential, HSE06's valence-band top lies 0.54 eV below r²SCAN+rVV10's, and its conduction-band bottom 0.24 eV above r²SCAN+rVV10's, whose gap is 2.41 eV with the supercell's settings. These values leave out spin–orbit coupling, which narrows the ground state's gap by 0.07 eV. Unless it is said below, a deep level stays put while those edges move, so its depth changes by that edge's shift.", "The formation energies and levels are from single points in our DFT code with r²SCAN+rVV10, at the same k-point, on the structures that VASP relaxed: the perfect cell's and the defect's at charges of +6, +5, +4, +3 and +2, and also as the trapped electron distorts it. The elements' energies are our DFT code's too, as the chemical potentials are. The structures, the spins, the orbitals that decide which states count, the band masses and the relaxation that follows a capture are VASP's. So are r²SCAN's own gap and band edges above.", "The charges' crossing (+6/+4) lies 0.49 eV above the valence-band top. The level (+3/+2) isn't given: a further electron may well be held like the one before it, but this method can't show how deeply. It isn't known whether the defect can turn negative.", "At a charge of +4, with two unpaired electrons and 35% of the atoms' spin on one W, it has 4 O at 2.02 to 2.07 Å and 4 Cl at 2.52 Å. At a charge of +3, with one unpaired electron and 82% of the atoms' spin on one W, it has 4 O at 2.02 to 2.05 Å and 4 Cl at 2.53 Å. At a charge of +6, it has 4 O at 1.91 to 2.02 Å and 4 Cl at 2.54 to 2.58 Å. At a charge of +5 the defect has the localised electron. 73% of its orbital is on one W. The W's 4 bonds to O, of 1.91 to 2.02 Å, lengthen by between 0.05 and 0.13 Å, and its 4 bonds to Cl, of 2.54 to 2.58 Å, shorten by between 0.03 and 0.08 Å.", "By these energies the crystal can't form from Cl₂ and O₂ at 1000 K and 1 bar (−1.20 eV for Cl and −1.10 eV for O), so the growth that needs the least of those gases is taken, whether or not it is the best. From its element at 0 K, whatever else that would form, it costs 1.72 eV less.", "Where a closed shell's last filled and first empty orbitals lay close in energy and were at least partly localised, our DFT code relaxed it in r²SCAN+rVV10 both without spin and as a triplet. For the charge of +2, where they lay 0.03 eV apart, the triplet was then relaxed in VASP too, and there it lies 0.09 eV lower than the closed shell once the spread carriers have moved with the band edges (0.33 eV lower before), and so takes its place. So the spin at +2 is unsure in r²SCAN+rVV10. No state with opposed spins and no net moment was sought.", "At a charge of +4 the defect can capture an electron from the conduction-band bottom, which frees 1.72 eV. The atoms then move, by 0.6 amu^½ Å in mass-weighted distance, and give 0.01 eV to phonons, so the emission peaks at 1.71 eV. They relax too little within the cell for the phonons' energy to be told from noise, but by a classical estimate the band is 0.05 eV wide at half its height at 300 K. As it came, that energy is 80 meV, for a Huang–Rhys factor of 0.1, which is only for information. The two states' parabolas cross 73.1 eV up, which is the classical barrier to capture without light. Any error in HSE06's gap passes into these energies. This isn't the light of a transition within W's own d or f shells, which wasn't calculated. With so little relaxation the barrier can't be told from noise either. In our tests in GaN, this method's emission peaks were 0.15 to 0.9 eV too low.", "These further numbers aren't settled. A state at a charge of +2 isn't counted, since this method can't put a further, loosely held electron on the same footing as the trapped first one. If it is counted, then by r²SCAN+rVV10's own states, at +6, +5, +4, +3 and +2, without the trapped one, (+3/+2) lies 0.73 eV below the conduction-band bottom. A carrier in a wide orbital is counted from its band edge there, and moves with it from r²SCAN to HSE06. The energy of so spread an electron depends on the cell. At its one k-point, the perfect crystal's lowest empty level lies 0.43 eV above the conduction-band bottom.", "At a charge of +5 the electron settles deeply on W, whose empty d levels r²SCAN may put far too low, so that charge's energy and levels aren't settled. That charge may be the lowest in mid-gap, so the energy there isn't settled. Whether a charge more negative than +2 is stable isn't known, since that turns on an energy that this method can't give.", "These numbers aren't settled, and are only for information. The charges that came out stable are +5, +4, +3, +2, +1 and 0. With the Fermi level at the valence-band top, the formation energy came out at −7.01 eV at a charge of +5, −1.57 eV or less at +2, 1.38 eV or less at +1 and 4.33 eV or less at 0. A bound isn't a run's energy, but that of the next charge with a weakly bound carrier added. A localised carrier's energy is from an orbital of the distorted cell without it, and moves with its band edge from r²SCAN to HSE06. Counted from the valence-band top, the runs put the level (+5/+4) at 1.02 eV. In mid-gap the formation energy came out at 0.28 eV.", "With the Fermi level less than 1.51 eV above the valence-band top its energy is below zero, so it would form until it had pushed the Fermi level back.", "The size correction reaches 6.7 eV, so the energy at a charge of +6, +4 and +3 is less sure. Each charge's spin was chosen at a k-point that splits degenerate levels, and in PBEsol unless another came close there or a triplet was run as above, so a higher one may be the true one. Only its likeliest places were calculated, so a lower one may have been missed. Only the nearest neighbours are listed, so longer bonds may be left out. In such a compound of W, HSE06's gap may be too wide as well as too narrow, and the levels' depths err with it. The edges' error also passes into the formation energies of charged states, and of those with a shallow or localised carrier.", "The remaining notes are on the crystal's structure and ground state.", "The crystal lies 17 meV per atom above another structure of this formula, one from our own calculations in space group Cc."]}, "run_times": {"this_property": ["Our DFT code, r²SCAN single point, 2 runs (10 atoms): 11 s (40 k-points) and 18 s (160 k-points) on 4 vCPUs (AMD EPYC).", "Our DFT code, r²SCAN single point with band energies, 2 runs (10 atoms, 40 k-points): 12 s (bands at 20 k-points) and 24 s (bands at 69 k-points) on 4 vCPUs (AMD EPYC).", "Our DFT code, HSE06 single point with band energies (10 atoms, 54 k-points, bands at 4 k-points): 63 s on 16 vCPUs (AMD EPYC).", "Our DFT code, r²SCAN single point with band energies (10 atoms, 108 k-points, bands at 4 k-points): 10 s on 4 vCPUs (AMD EPYC).", "Our DFT code, r²SCAN DFPT Γ-point phonons, permittivity and Born charges with their ground state (10 atoms, 72 k-points, further k-points of its own for the field's response): 33 s on 16 vCPUs (AMD EPYC).", "pydefect, finite-size charge corrections, 31 runs: 2 to 3 s each on 4 vCPUs, summing to 78 s.", "Our DFT code, r²SCAN+rVV10 relaxation of a supercell's atoms, to compare its spins, 2 runs (51 atoms, 1 k-point): 64 s (3 steps) and 3.3 min (spin-polarised, 4 steps) on 4 vCPUs (Intel Xeon).", "Our DFT code, r²SCAN+rVV10 single point, 7 runs (1 k-point): from 25 s to 70 s (both of those: 51 atoms, spin-polarised, charged cell) on 4 vCPUs (Intel Xeon), summing to 5.8 min.", "Our DFT code, r²SCAN+rVV10 single point with band energies, 2 runs (10 atoms, 108 k-points): 33 s (bands at 15 k-points) and 39 s (bands at 4 k-points) on 4 vCPUs (Intel Xeon).", "Its runs, timed or not, include those on the perfect crystal, and any on an element, but not those behind its hull of competing phases."]}}